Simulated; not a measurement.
{"formula": "Si", "space_group": "Fd-3m", "property": "a dopant's or impurity's charge states, levels and formation energy", "of": {"defect": "Se on Si's site"}, "series": ["Guests on Si's site in Si (Fd-3m)", "Se on Si's site in different crystals"], "results": {"r²SCAN": {"method": {"name": "r²SCAN supercell at one k-point, searched from several starting structures in PBEsol, corrected for its size, and set against HSE06's band edges, with the energies of the states that are stable or nearly so from a larger supercell of 128 atoms at four k-points", "program": "VASP 6.6.1 for the supercells and the alignment of the band edges, and our DFT code for the host's permittivities, gap in HSE06 and competing phases, with our own scripts for the search, the relaxations and the size correction", "known_error": "As it's run here, against 16 measured levels of s and p elements on a site (12 in Si or Ge), this method was 0.09 eV off on average, or 7% of the gap (34% at worst), where guessing mid-gap is 31% off. That passed our mark. It gave no value for 2 more. The tests of the method as it's run here weren't blind: the calculation, and our rules for which values count, were refined after results on those cases had been seen, though nothing was fitted to them. Formation energies were checked only for 8 interstitial 3d metals in Si, and were 0.43 eV (16%) from measured ones on average, and mostly too low.", "formation_energies": "They are VASP's, all shifted by under 0.01 eV, which is our DFT code's difference from it on single points at a charge of +1, each with its own elements. That is because VASP's PAW files here are lighter."}, "values": {"host_band_gap_in_HSE06_eV": 1.14, "stable_charges": [2, 1, 0], "further_charges_may_be_stable": true, "transition_levels": [{"charges": "+2/+1", "above_valence_band_eV": 0.44, "below_conduction_band_eV": 0.7}, {"charges": "+1/0", "above_valence_band_eV": 0.84, "below_conduction_band_eV": 0.3}], "formation_energy_with_fermi_level_at_valence_band_top_eV": {"+2": 0.98, "+1": 1.42, "0": 2.27}, "formation_energy_with_fermi_level_in_mid_gap_eV": 1.99, "growth_for_these_energies": {"favours_the_defect": "most", "chemical_potentials_from_elements_at_0_K_eV": {"Se": -0.77, "Si": 0.0}, "in_equilibrium_with": ["solid SiSe₂ from the Materials Project"]}, "unpaired_electrons": {"+2": 0, "+1": 1, "0": 0}, "capture_of_a_carrier": {"check_of_the_relaxation_energy": {"in_the_first_supercell_at_one_k_point_eV": 0.09, "in_128_atoms_with_four_k_points_eV": 0.03, "note": "If the defect's level is nearly degenerate, those four can hide a real Jahn–Teller distortion, and that cell's value may itself be too low."}, "doubt": "In r²SCAN a larger supercell with four k-points makes the relaxation energy 67% lower. If the defect's level is nearly degenerate, those four can hide a real Jahn–Teller distortion, and that cell's value may itself be too low. Neither cell's value is known to be right. This capture's own is the first cell's, so it and the distance, Huang–Rhys factor, barrier and emission that go with it can't be trusted. The zero-phonon line doesn't depend on it.", "charge_before": 2, "captures": "electron", "zero_phonon_line_eV": 0.7, "relaxation_energy_eV": 0.09, "mean_phonon_energy_meV": 42, "huang_rhys_factor": null, "classical_barrier_to_nonradiative_capture_eV": null, "emission_peak_if_radiative_eV": null, "emission_width_at_300_K_eV": null}}, "bader_charges": {"method": "Bader's partition of r²SCAN's density in our DFT code, on VASP's structures and spins, in units of e. They are usually much smaller than formal charges.", "doubt": "For this defect, or for many in silicon, our DFT code warned of the partition, or left some electrons in basins without a nucleus. So all these charges may be far off.", "by_the_cell's_charge": {"+2": {"guest": -0.98, "atom_that_it_replaces": 0.0, "nearest_neighbours": [{"element": "Si", "count": 4, "mean_charge": -0.08, "in_the_perfect_crystal": 0.0}]}, "+1": {"guest": -0.89, "atom_that_it_replaces": 0.0, "nearest_neighbours": [{"element": "Si", "count": 4, "mean_charge": -0.13, "in_the_perfect_crystal": 0.0}]}, "0": {"guest": -0.84, "atom_that_it_replaces": 0.0, "nearest_neighbours": [{"element": "Si", "count": 4, "mean_charge": -0.19, "in_the_perfect_crystal": 0.0}]}}}, "second_code": {"method": "Our DFT code repeated the stable states in r²SCAN as single points on VASP's structures and spins, with its own PAW files and its own energies of the elements. It then searched each for a lower electronic state, with the spin free and the atoms held. The structures, the band edges, any change in a larger supercell and any hydrogen-like estimate are taken from the first calculation, so those aren't checked.", "levels_above_valence_band": {"(+2/+1)": {"VASP_eV": 0.44, "dft_eV": 0.44, "difference_as_percent_of_the_gap": 0.1}, "(+1/0)": {"VASP_eV": 0.84, "dft_eV": 0.84, "difference_as_percent_of_the_gap": -0.4}}, "formation_energy_from_the_elements_in_mid_gap": {"VASP_eV": 1.22, "dft_eV": 1.22, "difference_as_percent": -0.2}, "search_by_charge": {"+2": "It found no state more than 0.05 eV lower.", "+1": "It found no state more than 0.05 eV lower.", "0": "It found no state more than 0.05 eV lower."}}, "g0w0": {"method": "Our DFT code ran G₀W₀ from r²SCAN, without spin–orbit coupling, on the host's own cell, with a k-mesh of 5×5×5, and on the defect's closed shells, with the supercell's 54 sites and one k-point. A closed shell's quasiparticle gives the level with the atoms held, and our own code corrects that for the cell's size, taking its charge as a point. VASP's energy of the relaxation that follows is added where an electron leaves, and subtracted where one arrives. A level that takes several electrons at once is the mean of its steps. These levels weren't converged in the cell's size or checked against measurements, and a d or f level can depend strongly on the functional from which G₀W₀ starts.", "host's_gap_eV": 1.29, "levels": {"(+2/+1)": {"r²SCAN's_level_as_percent_of_HSE06's_gap": 39, "G₀W₀'s_level_above_its_valence_band_eV": 0.56, "as_percent_of_its_gap": 43, "steps": [{"from_charge": 2, "to_charge": 1, "G₀W₀'s_level_with_the_atoms_held_eV": 0.58, "r²SCAN's_relaxation_energy_eV": 0.09, "change_in_a_larger_supercell_eV": 0.06}]}, "(+1/0)": {"r²SCAN's_level_as_percent_of_HSE06's_gap": 74, "G₀W₀'s_level_above_its_valence_band_eV": 1.03, "as_percent_of_its_gap": 80, "steps": [{"from_charge": 0, "to_charge": 1, "G₀W₀'s_level_with_the_atoms_held_eV": 1.05, "r²SCAN's_relaxation_energy_eV": 0.03, "change_in_a_larger_supercell_eV": -0.06}]}}}}, "HSE06": {"method": {"name": "HSE06 supercell at one k-point, with the atoms relaxed from where r²SCAN left them after a search in PBEsol, and corrected for its size, with r²SCAN's changes of energy in a larger supercell of 128 atoms at four k-points", "program": "Our DFT code, after the semilocal runs in VASP 6.6.1, with our own scripts for the search, the relaxations and the size correction", "known_error": "As it's run here, against 18 measured levels of s and p elements on a site (13 in Si or Ge), this method was 0.08 eV off on average, or 9% of the gap (36% at worst), and mostly too high, where guessing mid-gap is 32% off. That passed our mark. The tests of the method as it's run here weren't blind: the calculation, and our rules for which values count, were refined after results on those cases had been seen, though nothing was fitted to them."}, "values": {"host_band_gap_eV": 1.14, "stable_charges": [2, 1, 0], "further_charges_may_be_stable": true, "transition_levels": [{"charges": "+2/+1", "above_valence_band_eV": 0.49, "below_conduction_band_eV": 0.65}, {"charges": "+1/0", "above_valence_band_eV": 0.86, "below_conduction_band_eV": 0.29}], "capture_of_a_carrier": {"check_of_the_relaxation_energy": {"in_the_first_supercell_at_one_k_point_eV": 0.09, "in_128_atoms_with_four_k_points_eV": 0.03, "note": "If the defect's level is nearly degenerate, those four can hide a real Jahn–Teller distortion, and that cell's value may itself be too low."}, "doubt": "In r²SCAN a larger supercell with four k-points makes the relaxation energy 67% lower. If the defect's level is nearly degenerate, those four can hide a real Jahn–Teller distortion, and that cell's value may itself be too low. Neither cell's value is known to be right. This capture's own is the first cell's, so it and the distance, Huang–Rhys factor, barrier and emission that go with it can't be trusted. The zero-phonon line doesn't depend on it.", "charge_before": 2, "captures": "electron", "zero_phonon_line_eV": 0.65, "relaxation_energy_eV": 0.08, "mean_phonon_energy_meV": 42, "huang_rhys_factor": null, "classical_barrier_to_nonradiative_capture_eV": null, "emission_peak_if_radiative_eV": null, "emission_width_at_300_K_eV": null}}}, "DD-RSH-CAM": {"method": {"name": "DD-RSH-CAM supercell at one k-point, with the atoms relaxed from where r²SCAN left them after a search in PBEsol, and corrected for its size, with r²SCAN's changes of energy in a larger supercell of 128 atoms at four k-points", "program": "Our DFT code, after the semilocal runs in VASP 6.6.1, with our own scripts for the search, the relaxations and the size correction", "known_error": "As it's run here, against 16 measured levels of s and p elements on a site (13 in Si or Ge), this method was 0.10 eV off on average, or 10% of the gap (42% at worst), and mostly too high, where guessing mid-gap is 31% off. That passed our mark. It gave no value for 2 more. The tests of the method as it's run here weren't blind: the calculation, and our rules for which values count, were refined after results on those cases had been seen, though nothing was fitted to them."}, "values": {"host_band_gap_eV": 1.09, "stable_charges": [2, 1, 0], "further_charges_may_be_stable": true, "transition_levels": [{"charges": "+2/+1", "above_valence_band_eV": 0.44, "below_conduction_band_eV": 0.65}, {"charges": "+1/0", "above_valence_band_eV": 0.79, "below_conduction_band_eV": 0.3}], "capture_of_a_carrier": {"check_of_the_relaxation_energy": {"in_the_first_supercell_at_one_k_point_eV": 0.09, "in_128_atoms_with_four_k_points_eV": 0.03, "note": "If the defect's level is nearly degenerate, those four can hide a real Jahn–Teller distortion, and that cell's value may itself be too low."}, "doubt": "In r²SCAN a larger supercell with four k-points makes the relaxation energy 67% lower. If the defect's level is nearly degenerate, those four can hide a real Jahn–Teller distortion, and that cell's value may itself be too low. Neither cell's value is known to be right. This capture's own is the first cell's, so it and the distance, Huang–Rhys factor, barrier and emission that go with it can't be trusted. The zero-phonon line doesn't depend on it.", "charge_before": 2, "captures": "electron", "zero_phonon_line_eV": 0.65, "relaxation_energy_eV": 0.07, "mean_phonon_energy_meV": null, "huang_rhys_factor": null, "classical_barrier_to_nonradiative_capture_eV": null, "emission_peak_if_radiative_eV": null, "emission_width_at_300_K_eV": null}}}}, "formation_energy_from_the_elements_in_mid_gap": {"about": "The guest comes from its element at 0 K, and any atom that it replaces returns to its own, so no compound limits their chemical potentials. The Fermi level is in the middle of HSE06's gap, and each method has its own lowest charge there. The elements have r²SCAN's structures and magnetic orders in each method, but for weak moments and moves worth under 0.05 eV, and any change that r²SCAN found in a larger supercell is added in each. Unless it's noted otherwise, the r²SCAN and rev-vdW-DF2 values are VASP's, shifted by our DFT code's difference from it on single points in r²SCAN. The HSE06 value comes from the same code and supercells as its levels, with no dispersion forces. The rev-vdW-DF2 value comes from single points in VASP on r²SCAN's structures and spins, at each charge within 0.5 eV of the lowest in r²SCAN. HSE06's and rev-vdW-DF2's formation energies haven't been checked against measurements.", "r²SCAN": {"program": "VASP, shifted towards our DFT code", "charge": 1, "energy_eV": 1.22}, "HSE06": {"program": "our DFT code", "charge": 1, "energy_eV": 1.3, "by_charge_with_fermi_level_at_valence_band_top_eV": {"+2": 0.24, "+1": 0.73, "0": 1.58}}, "rev-vdW-DF2": {"program": "VASP, shifted towards our DFT code", "charge": 1, "energy_eV": 1.17}, "agreement": {"on_the_sign": "they agree", "spread_eV": 0.13, "spread_as_percent_of_the_mean_size": 11}}, "explaining_quantities": {"about": "These are for the first supercell, and the charges that came out stable, except those whose energy is only an estimate. Each functional relaxes from the last one's structure, and stops once it's predicted to gain under 8 meV more (16 in r²SCAN, after its first step), so distances may be a few hundredths of an Å off its own minimum, or still the last one's. One k-point can split bonds that should be equal, by as much as 6% for a soft centre in a narrow gap, and so a splitting of that size doesn't show a real distortion. A guest's move off its site may be false too. Orbitals are Kohn–Sham ones at the supercell's one k-point, which misses the band edges, and count from that functional's own valence-band top with no correction for the cell's charge, so they aren't transition levels. The nearest atoms needn't all be bonded.", "host_band_edges_on_r²SCAN's_structure_with_the_mean_potentials_aligned": {"r²SCAN": {"valence_band_top_eV": 0.0, "conduction_band_bottom_eV": 0.79}, "HSE06": {"valence_band_top_eV": -0.26, "conduction_band_bottom_eV": 0.88}}, "host_static_permittivity_in_r²SCAN_principal_values": [11.7, 11.7, 11.7], "r²SCAN": {"moments_and_shares": "within VASP's atomic spheres", "nearest_atoms_of_the_replaced_atom_Å": {"Si": [2.35, 2.35, 2.36, 2.36]}, "by_charge": {"+2": {"no_atom_moved_in_this_functional": true, "nearest_atoms_Å": {"Si": [2.51, 2.51, 2.52, 2.52]}, "guest_off_its_site_Å": 0.05, "largest_move_of_a_host_atom_Å": 0.18, "the_cell's_moment_μB": 0, "highest_filled_orbital": {"eV": -0.29, "percent_on_the_guest": 2}, "lowest_empty_orbital": {"eV": 0.6, "percent_on_the_guest": 21}}, "+1": {"no_atom_moved_in_this_functional": true, "nearest_atoms_Å": {"Si": [2.5, 2.5, 2.54, 2.54]}, "guest_off_its_site_Å": 0.02, "largest_move_of_a_host_atom_Å": 0.18, "the_cell's_moment_μB": 1, "moment_on_the_guest_μB": 0.05, "highest_filled_orbital": {"eV": 0.47, "percent_on_the_guest": 21}, "lowest_empty_orbital": {"eV": 0.85, "percent_on_the_guest": 18}}, "0": {"no_atom_moved_in_this_functional": true, "nearest_atoms_Å": {"Si": [2.49, 2.49, 2.56, 2.57]}, "guest_off_its_site_Å": 0.02, "largest_move_of_a_host_atom_Å": 0.23, "the_cell's_moment_μB": 0, "highest_filled_orbital": {"eV": 0.72, "percent_on_the_guest": 19}, "lowest_empty_orbital": {"eV": 1.22, "percent_on_the_guest": 4}}}}, "HSE06": {"moments_and_shares": "Hirshfeld's and Voronoi's, in our DFT code", "nearest_atoms_of_the_replaced_atom_Å": {"Si": [2.35, 2.35, 2.36, 2.36]}, "by_charge": {"+2": {"no_atom_moved_in_this_functional": true, "nearest_atoms_Å": {"Si": [2.51, 2.51, 2.52, 2.52]}, "guest_off_its_site_Å": 0.05, "largest_move_of_a_host_atom_Å": 0.18, "the_cell's_moment_μB": 0, "highest_filled_orbital": {"eV": -0.37, "percent_on_the_guest": 1}, "lowest_empty_orbital": {"eV": 1.04, "percent_on_the_guest": 10}}, "+1": {"nearest_atoms_Å": {"Si": [2.48, 2.49, 2.54, 2.54]}, "guest_off_its_site_Å": 0.01, "largest_move_of_a_host_atom_Å": 0.19, "the_cell's_moment_μB": 1, "moment_on_the_guest_μB": 0.1, "highest_filled_orbital": {"eV": 0.6, "percent_on_the_guest": 10}, "lowest_empty_orbital": {"eV": 1.23, "percent_on_the_guest": 8}}, "0": {"nearest_atoms_Å": {"Si": [2.47, 2.48, 2.56, 2.56]}, "guest_off_its_site_Å": 0.03, "largest_move_of_a_host_atom_Å": 0.23, "the_cell's_moment_μB": 0, "highest_filled_orbital": {"eV": 0.85, "percent_on_the_guest": 9}, "lowest_empty_orbital": {"eV": 1.61, "percent_on_the_guest": 2}}}}, "DD-RSH-CAM": {"moments_and_shares": "Hirshfeld's and Voronoi's, in our DFT code", "nearest_atoms_of_the_replaced_atom_Å": {"Si": [2.35, 2.35, 2.36, 2.36]}, "by_charge": {"+2": {"no_atom_moved_in_this_functional": true, "nearest_atoms_Å": {"Si": [2.51, 2.51, 2.52, 2.52]}, "guest_off_its_site_Å": 0.05, "largest_move_of_a_host_atom_Å": 0.18, "the_cell's_moment_μB": 0, "highest_filled_orbital": {"eV": -0.34, "percent_on_the_guest": 1}, "lowest_empty_orbital": {"eV": 1.0, "percent_on_the_guest": 9}}, "+1": {"no_atom_moved_in_this_functional": true, "nearest_atoms_Å": {"Si": [2.5, 2.5, 2.54, 2.54]}, "guest_off_its_site_Å": 0.02, "largest_move_of_a_host_atom_Å": 0.18, "the_cell's_moment_μB": 1, "moment_on_the_guest_μB": 0.1, "highest_filled_orbital": {"eV": 0.58, "percent_on_the_guest": 10}, "lowest_empty_orbital": {"eV": 1.2, "percent_on_the_guest": 8}}, "0": {"no_atom_moved_in_this_functional": true, "nearest_atoms_Å": {"Si": [2.49, 2.49, 2.56, 2.57]}, "guest_off_its_site_Å": 0.02, "largest_move_of_a_host_atom_Å": 0.23, "the_cell's_moment_μB": 0, "highest_filled_orbital": {"eV": 0.77, "percent_on_the_guest": 8}, "lowest_empty_orbital": {"eV": 1.55, "percent_on_the_guest": 2}}}}}, "structure": {"host": {"relaxed_in": "r²SCAN", "relaxed_by": "our DFT code", "origin_choice": 2, "cell": {"a": 5.444}, "sites": [["Si", "8a", 0.125, 0.125, 0.125]], "starting_structure": "a measured one from the Crystallography Open Database"}, "defect_in_r²SCAN": {"supercell_vectors_Å": [[8.167, -8.167, 0.0], [8.167, 0.0, 8.167], [0.0, -8.167, 8.167]], "the_16_nearest_atoms_from_the_guest_by_charge_Å": {"+2": [["Si", 1.47, 1.46, -1.41], ["Si", -1.44, 1.42, 1.49], ["Si", -1.48, -1.47, -1.41], ["Si", 1.43, -1.44, 1.49], ["Si", -0.03, 2.74, -2.7], ["Si", 2.74, -0.04, -2.7], ["Si", 0.02, -2.75, -2.7], ["Si", -2.75, 0.02, -2.7], ["Si", -2.74, 2.72, 0.02], ["Si", 2.73, -2.74, 0.02], ["Si", 2.75, 2.74, 0.09], ["Si", 0.04, 2.73, 2.78], ["Si", -2.75, -2.76, 0.1], ["Si", 2.73, 0.04, 2.78], ["Si", -0.05, -2.74, 2.78], ["Si", -2.74, -0.06, 2.78]], "+1": [["Si", 1.44, 1.45, -1.43], ["Si", -1.44, -1.44, -1.44], ["Si", -1.47, 1.49, 1.45], ["Si", 1.48, -1.47, 1.45], ["Si", -2.73, 0.03, -2.72], ["Si", 0.03, -2.73, -2.72], ["Si", -0.02, 2.74, -2.72], ["Si", 2.74, -0.02, -2.72], ["Si", -2.73, -2.73, 0.06], ["Si", -2.73, -0.02, 2.75], ["Si", 2.74, 2.74, 0.06], ["Si", -0.02, -2.73, 2.75], ["Si", 2.74, 0.02, 2.75], ["Si", 0.02, 2.74, 2.75], ["Si", 2.75, -2.74, -0.01], ["Si", -2.74, 2.75, -0.01]], "0": [["Si", 1.43, 1.43, -1.44], ["Si", -1.42, -1.42, -1.47], ["Si", 1.53, -1.49, 1.41], ["Si", -1.49, 1.54, 1.41], ["Si", -2.71, -2.71, 0.02], ["Si", -2.72, 0.02, 2.72], ["Si", 0.02, -2.72, 2.72], ["Si", -2.71, 0.03, -2.74], ["Si", 0.04, -2.71, -2.74], ["Si", 2.75, 0.01, 2.72], ["Si", 2.74, -0.01, -2.73], ["Si", -0.01, 2.74, -2.73], ["Si", 2.74, 2.74, 0.03], ["Si", 0.01, 2.76, 2.72], ["Si", 2.77, -2.74, -0.03], ["Si", -2.74, 2.77, -0.03]]}}}, "notes": {"on all the methods": ["Charges from +2 to 0 were calculated, in a supercell of 54 atoms whose images lie 11.5 Å apart. There, at one mean-value k-point, away from Γ, VASP relaxed 22 defect structures with PBEsol, and then, with r²SCAN, the best at each charge that the defect held. A relaxation stops, often at its first step in the second functional, once it is predicted to gain under 4 meV more in the first or 8 meV in the second (16 after its first step), and that gain is counted. One that runs out of steps may have up to 50 meV left. The size correction (after Kumagai and Oba) uses a static permittivity of 11.7. Of the structures in PBEsol, 12 began from random distortions, at charges of +2, +1 and 0. Where PBEsol left other forms near the best there, the lowest few were relaxed in r²SCAN too. That stage found no clearly lower state that is counted.", "No run was made at a negative charge, since the search stops where PBEsol shows no level of the defect's own for more electrons, so such a state isn't ruled out.", "Only the nearest neighbours are listed, so longer bonds may be left out.", "Every value leaves out spin–orbit coupling, which in r²SCAN narrows the host's gap by 0.02 eV (2%).", "The host was relaxed with its symmetry kept. On a coarser k-mesh that both codes took, VASP's gap with the supercell's PAW files differs from our DFT code's in HSE06 by +0.010 eV (+0.9%), and in DD-RSH-CAM by +0.034 eV (+3.1%).", "DD-RSH-CAM's share of exact exchange comes from the electronic permittivity in r²SCAN, and wasn't made self-consistent. Fitted to the screening in the random-phase approximation on r²SCAN's bands, its inverse range is 1.23 Å⁻¹.", "The search can still miss a lower structure. In 91 settled defects of a random sample, twelve further random starting structures at each charge that they held lowered the least energy at some Fermi level by over 0.1 eV in 11, in r²SCAN's first supercell. The median of those falls was 0.4 eV (17% of the gap), and the largest 1.9 eV. Counting unstable charges too, 27 of 424 states fell by over 0.1 eV. This record's values include no such further random structures.", "To scale any error here, 0.1 eV is 8.8% of this crystal's gap in HSE06. The tests and other runs of ours that the methods' notes cite mostly used earlier builds of the programs."], "on r²SCAN": ["Aligned by the mean electrostatic potential, HSE06's valence-band top lies 0.26 eV below r²SCAN's, and its conduction-band bottom 0.09 eV above r²SCAN's, whose gap is 0.79 eV with the supercell's settings. Unless it is said below, a deep level stays put while those edges move, so its depth changes by that edge's shift.", "With r²SCAN, VASP also relaxed the states that are stable or nearly so in a larger supercell, of 128 atoms whose images lie 15.4 Å apart, and corrected them likewise. That changed their energies by 0.00 eV at +2, +0.06 eV at +1 and 0.00 eV at 0. In that cell they and the perfect crystal were last relaxed with four k-points in place of one, which by itself changed their energies by up to 0.03 eV. The results include those changes, while the structures and the relaxation that follows a capture are the first cell's. Any other charge takes the change of the nearest one that was repeated. Counting from the valence-band top, the first cell alone gave (+2/+1) at 0.38 eV; (+1/0) at 0.90 eV.", "At a charge of +2, it has 4 Si at 2.51 Å, where Si had 4 Si at 2.36 Å. At a charge of +1, with one unpaired electron and 65% of the atoms' spin on two Si and one Se, it has 4 Si at 2.50 to 2.54 Å, where Si had 4 Si at 2.36 Å. At a charge of 0, it has 4 Si at 2.49 to 2.57 Å, where Si had 4 Si at 2.36 Å.", "At a charge of +2 the defect can capture an electron from the conduction-band bottom, which frees 0.70 eV. The atoms then move, by 0.9 amu^½ Å in mass-weighted distance, and give 0.09 eV to phonons. By the forces that set off that motion, the phonons' mean energy is 42 meV. Any error in HSE06's gap passes into these energies. In our tests of an earlier version of this method in GaN, emission peaks were 0.15 to 0.9 eV too low, or 4 to 26% of its gap. In r²SCAN a larger supercell with four k-points makes the relaxation energy 67% lower. If the defect's level is nearly degenerate, those four can hide a real Jahn–Teller distortion, and that cell's value may itself be too low. Neither cell's value is known to be right. This capture's own is the first cell's, so it and the distance, Huang–Rhys factor, barrier and emission that go with it can't be trusted. The zero-phonon line doesn't depend on it.", "The chemical potentials rest on energies at 0 K in r²SCAN, by our DFT code, of the elements, the host and any competing phases, each relaxed within its symmetry and searched for lower magnetic states in small cells. Those phases were picked from lists of known and predicted crystals by earlier calculations and learned potentials' estimates, so one may have been missed. Unmeasured cells that seem to be only the host with a little of the guest weren't counted."], "on HSE06": ["Our DFT code then relaxed the perfect cell and three of the defect's structures in HSE06, on the same lattice. The perfect cell's atoms hardly moved. The valence-band top is the perfect cell's highest level, moved by HSE06's step from its k-point to the true top, and the gap of 1.1 eV is HSE06's by our DFT code.", "At each structure's end our DFT code searched for a lower electronic state, with the net spin free. The atoms were held in that search, so it can miss a state that is lower only once they have moved. For the states that count it found none more than 0.03 eV lower.", "With r²SCAN, VASP also relaxed the states that are stable or nearly so in a larger supercell, of 128 atoms whose images lie 15.4 Å apart, and corrected them likewise. That changed their energies by 0.00 eV at +2, +0.06 eV at +1 and 0.00 eV at 0. In that cell they and the perfect crystal were last relaxed with four k-points in place of one, which by itself changed their energies by up to 0.03 eV. HSE06 wasn't run in that cell, and its energies at those charges are given the same changes. Any other charge takes the change of the nearest one that was repeated.", "As the Fermi level rises through the gap, the defect's charge goes from +2 to +1, then 0. (+2/+1) lies 0.49 eV above the valence-band top and 0.65 eV below the conduction-band bottom. (+1/0) lies 0.86 eV above the valence-band top and 0.29 eV below the conduction-band bottom. No negative state was found to be stable in the gap.", "Counting from the valence-band top, the study from r²SCAN's energies, in the same gap, has (+2/+1) at 0.44 eV; (+1/0) at 0.84 eV.", "At a charge of +2, it has 4 Si at 2.51 Å, where Si had 4 Si at 2.36 Å. At a charge of +1, with one unpaired electron and 43% of the atoms' spin on two Si and one Se, it has 4 Si at 2.48 to 2.54 Å, where Si had 4 Si at 2.36 Å. At a charge of 0, it has 4 Si at 2.47 to 2.56 Å, where Si had 4 Si at 2.36 Å.", "The defect's own relaxation in HSE06 gained 0.00 eV at +2, 0.00 eV at +1 and 0.00 eV at 0.", "At a charge of +2 the defect can capture an electron from the conduction-band bottom, which frees 0.65 eV. The atoms then move, by 1.1 amu^½ Å in mass-weighted distance, and give 0.08 eV to phonons. By the forces that set off that motion, the phonons' mean energy is 42 meV. Any error in HSE06's gap passes into these energies. This hybrid's light, as it's calculated here, wasn't checked against measurement. In r²SCAN a larger supercell with four k-points makes the relaxation energy 67% lower. If the defect's level is nearly degenerate, those four can hide a real Jahn–Teller distortion, and that cell's value may itself be too low. Neither cell's value is known to be right. This capture's own is the first cell's, so it and the distance, Huang–Rhys factor, barrier and emission that go with it can't be trusted. The zero-phonon line doesn't depend on it."], "on DD-RSH-CAM": ["Our DFT code then relaxed the perfect cell and three of the defect's structures in DD-RSH-CAM, on the same lattice. The perfect cell's atoms hardly moved. The valence-band top is the perfect cell's highest level, moved by DD-RSH-CAM's step from its k-point to the true top, and the gap of 1.1 eV is DD-RSH-CAM's by our DFT code. DD-RSH-CAM's share of exact exchange falls from 100% at short range to 8% at long range, which is the inverse of the crystal's electronic permittivity, and is half way between at 0.4 Å.", "At each structure's end our DFT code searched for a lower electronic state, with the net spin free. The atoms were held in that search, so it can miss a state that is lower only once they have moved. For the states that count it found none more than 0.03 eV lower.", "With r²SCAN, VASP also relaxed the states that are stable or nearly so in a larger supercell, of 128 atoms whose images lie 15.4 Å apart, and corrected them likewise. That changed their energies by 0.00 eV at +2, +0.06 eV at +1 and 0.00 eV at 0. In that cell they and the perfect crystal were last relaxed with four k-points in place of one, which by itself changed their energies by up to 0.03 eV. DD-RSH-CAM wasn't run in that cell, and its energies at those charges are given the same changes. Any other charge takes the change of the nearest one that was repeated.", "As the Fermi level rises through the gap, the defect's charge goes from +2 to +1, then 0. (+2/+1) lies 0.44 eV above the valence-band top and 0.65 eV below the conduction-band bottom. (+1/0) lies 0.79 eV above the valence-band top and 0.30 eV below the conduction-band bottom. No negative state was found to be stable in the gap.", "Counting from the valence-band top, the study from r²SCAN's energies, in HSE06's gap of 1.1 eV, has (+2/+1) at 0.44 eV; (+1/0) at 0.84 eV. That puts (+2/+1) 0.70 eV and (+1/0) 0.30 eV below HSE06's conduction-band bottom.", "At a charge of +2, it has 4 Si at 2.51 Å, where Si had 4 Si at 2.36 Å. At a charge of +1, with one unpaired electron and 46% of the atoms' spin on three Si and one Se, it has 4 Si at 2.50 to 2.54 Å, where Si had 4 Si at 2.36 Å. At a charge of 0, it has 4 Si at 2.49 to 2.57 Å, where Si had 4 Si at 2.36 Å.", "The defect's own relaxation in DD-RSH-CAM gained 0.00 eV at +2, 0.00 eV at +1 and 0.00 eV at 0.", "At a charge of +2 the defect can capture an electron from the conduction-band bottom, which frees 0.65 eV. The atoms then move, by 0.9 amu^½ Å in mass-weighted distance, and give 0.07 eV to phonons. They relax too little within the cell for the phonons' energy to be told from noise. Any error in DD-RSH-CAM's gap passes into these energies. This hybrid's light, as it's calculated here, wasn't checked against measurement. In r²SCAN a larger supercell with four k-points makes the relaxation energy 67% lower. If the defect's level is nearly degenerate, those four can hide a real Jahn–Teller distortion, and that cell's value may itself be too low. Neither cell's value is known to be right. This capture's own is the first cell's, so it and the distance, Huang–Rhys factor, barrier and emission that go with it can't be trusted. The zero-phonon line doesn't depend on it."]}, "run_times": ["HSE06 single point, with a search for lower states, in our DFT code (54 atoms): 11 s on one H100.", "HSE06 relaxation, with a search for lower states, in our DFT code, 4 runs (54 atoms): 13 to 19 s each on one H200.", "HSE06 band edges of the host in our DFT code (2 atoms): 4 s on 16 vCPUs (AMD EPYC).", "DD-RSH-CAM single point, with a search for lower states, in our DFT code (54 atoms): 16 s on one H100.", "DD-RSH-CAM relaxation, with a search for lower states, in our DFT code (54 atoms): 11 s on one H100.", "DD-RSH-CAM band edges of the host in our DFT code (2 atoms): 5 s on 16 vCPUs (AMD EPYC).", "DD-RSH-CAM relaxation, with a search for lower states, in our DFT code, 3 runs (54 atoms): 21 to 22 s each on one H200.", "HSE06 single point, with a search for lower states, in our DFT code (54 atoms): 13 s on one H200.", "DD-RSH-CAM single point, with a search for lower states, in our DFT code (54 atoms): 18 s on one H200.", "HSE06 single point of a reference in our DFT code, 2 runs (2 to 3 atoms): 7 to 17 s each on 8 vCPUs (AMD EPYC).", "r²SCAN single point, with a search for lower states, in our DFT code, 4 runs (54 atoms): 22 to 39 s each on 8 vCPUs (AMD EPYC).", "r²SCAN single point of a reference in our DFT code, 2 runs (2 to 3 atoms): 3 s each on 8 vCPUs (AMD EPYC).", "G₀W₀ of the host in our DFT code (2 atoms): 5 s on 16 vCPUs (AMD EPYC).", "G₀W₀ of a doped supercell in our DFT code, 2 runs (54 atoms): 32 to 33 s each on 16 vCPUs (AMD EPYC)."]}